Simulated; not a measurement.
{"property": "capture of carriers at a defect's level", "host": "4H-SiC", "formula": "SiC", "space_group": "P6_3mc", "defect": "B on a site of C next to a vacancy of Si", "symbol": "B_C–v_Si", "level": "(+2/+1)", "lies_on": "the hexagonal site of Si and the quasi-cubic site of C", "method": "Every value is calculated by DFT, and not measured, in our plane-wave PAW DFT code. Each is under its method's name: the screened hybrid HSE06; DD-r²SCAN, which is r²SCAN with a share of 1/ε∞ = 0.151 of unscreened exact exchange; the middle-range hybrid HISS; or plain r²SCAN, whose gap is too narrow. The cell has 160 sites, on r²SCAN's lattice, with a shifted 2×2×2 k-mesh and smooth cutoffs centred on 390 eV (HSE06, DD-r²SCAN, HISS and r²SCAN). Each charge's start came from a search of many sites, shapes and spins in r²SCAN and HSE06, on an earlier build. HSE06 relaxed those starts. To find two states that a downhill path joins, one charge's structure is then given the other charge and relaxed. Each method relaxed both states at those spins, and followed each along the line through the minima, with closed shells kept unpolarised. Lower electronic states were searched for at both minima's structures, and not at the other points. The points take a looser SCF tolerance than the default, which moved a test's energy by under 0.2 meV. Where the carrier leaves its orbital on the defect, the difference of the two curves is extended as a straight line. Levels have Kumagai and Oba's correction (Phys. Rev. B 89, 195205), and count from that method's own band edges. The ions beyond the cell are added, as a second vibration that a point charge displaces, to the relaxation energies, Huang–Rhys factors, light, barriers and cross-sections. Cross-sections follow Alkauskas, Yan and Van de Walle (Phys. Rev. B 90, 075202), on each method's anharmonic curves. All take HSE06's electron–phonon coupling with the bands within 26 meV of the edge, uncorrected for the cell's charge, and a point charge's Sommerfeld factor at HSE06's harmonic mean mass. That analysis is by our own code. There is no spin–orbit coupling, dispersion term, vibrational entropy or narrowing of the gap by vibrations.", "lab_check": {"result": "This kind missed most of the marks that were set before it was compared with measurements. Only its levels passed. The figures are HSE06's, mostly for Si, Ge and GaN, and no gate oxide or silicon nitride was checked.", "levels": "Passed in HSE06 and DD-r²SCAN, and missed in the other two. 55 of 57 were found, and missed by 0.13 eV on average (10% of the gap), and by up to 0.67. DD-r²SCAN's missed by 0.13, HISS's by 0.18 and r²SCAN's by 0.28. Differences within a host missed by 0.14 eV, which is 90% of their mean size, though those over 0.2 eV had the right sign in 93% of pairs. The only three in oxides (Ga₂O₃ and ZnO) were all about 0.4 eV too shallow (34 to 71% of their depth). HSE06's gaps of GaN and AlN are 8% too narrow, and the other hybrids' 5 to 16% too wide. Oxides' gaps may be further off.", "relaxation_energies": "Missed. 20 were too large by 0.17 eV on average (53% of the measured mean), as an offset and not a factor, and the other hybrids' were larger still. In GaN about 0.07 eV of that comes from how the measured ones are defined. Changes within a host were good to 28%, and those over 0.1 eV had the right sign in 96% of pairs. Ten phonon energies were 37% too low, largely as they leave out the ions beyond the cell.", "light": "Missed. All 16 energies were too low, by 0.45 eV on average (17%; DD-r²SCAN's missed by 12% and HISS's by 11%) and by up to 1.3 in ZnO, though changes over 0.2 eV within a host all had the right sign. Ten widths in GaN were within 11% on average, but their order was unreliable.", "cross_sections": "Missed badly. 30 of 44 got a value. The 16 that release under three times their relaxation energy were off by a median factor of 10, and by up to 10⁵. The other 14 were off by a median factor of about 6,000, and by up to 10¹⁰ or more, nearly all too low, as were all 7 at attractive centres.", "barriers": "Missed. The cross-sections' own had a value for only 11, which missed by 0.02 eV on average, or as much as their size. Of the 16 classical barriers on the curves, 8 were under 0.1 eV, and the rest were 0.12 to 2.3 eV. So a high barrier or a small cross-section here doesn't show that the real capture is slow."}, "known_error": "A random sample, of 69 levels of 25 defects, was repeated in HSE06 in a cell about twice as large, at one k-point. In gaps over 2 eV the levels moved by 0.3% of the gap on average, the relaxation energies by 1.5% of their mean and the barriers by 5% of theirs. In narrower gaps those were 1.3%, 7% and 27%, the last mostly in a few cases. Cross-sections typically moved under twofold, but at worst by over 10⁵ (in Ge). By the later, fuller set of those repeats, about one in nine distances between the minima, and one in seven Huang–Rhys factors, moved by 10% or more. Searching 26 crossings in all coordinates changed their barriers by about 20% of their mean, and lowered 5 by over 0.1 eV. In a small cell, VASP's HSE06 repeated 172 sums of the two relaxation energies to 0.3% of their mean in the wider gaps, and to 0.5% in the narrower. In one more it ended in another electronic state, and was 55% higher. A barrier that rests on an extended curve is rough. Searching 61 defects again, with three times the random moves, found a lower state at 7 of their 183 stable charges (4%).", "definitions": "Q is the mass-weighted distance along the straight line from the higher charge's minimum (x = 0) to the lower's (x = 1). A charge's relaxation energy is its energy at the other's structure above its own minimum. Its phonon energy is from the cell's curvature along Q about that minimum, and its Huang–Rhys factor counts the phonons in its relaxation. A barrier on the curves is the least classical energy at which the two states meet, with the carrier at its band's edge. Tunnelling or a crossing off the line can make a real activation energy far lower, and a repulsive centre's field adds to it. Marcus's is (released − λ)²/4λ, for the mean relaxation energy λ, where the two are within twofold. A capture is inverted if it releases more than the final charge's relaxation energy. Light's energies are vertical ones, between the level and that band's edge. They're given where they lie in the gap and both charges keep the carrier on the defect, and don't show that it glows. A width is at half height, for a Gaussian. It takes one vibration along the line for all those in the cell, and so is narrower than they would give wherever soft and stiff ones both take part. A cross-section is for direct capture by many phonons alone, into one final structure, and is the coefficient over √(3kT/m), with the density-of-states mass. It leaves out capture through excited or hydrogen-like states, other vibrations, Auger capture and light, so a real one can be far larger. The carrier is taken to be in its band, though many oxides trap holes by themselves. A host's atom between the sites, with an empty site beside it, has sometimes just swung aside by about 1 Å, with its bonds whole. A small v is a vacancy.", "notes_with_values_in_HSE06_unless_they_name_another_method": ["Some of these results are doubtful; see the notes after them."], "band_gap_eV": {"HSE06": 3.14, "DD-r²SCAN": 3.5, "HISS": 3.68, "r²SCAN": 2.61}, "level_above_valence_band_eV": {"HSE06": 1.32, "DD-r²SCAN": 1.51, "HISS": 1.72, "r²SCAN": 0.96}, "distance_between_the_minima_u½Å": {"HSE06": 0.87, "DD-r²SCAN": 0.9, "HISS": 0.93, "r²SCAN": 0.8}, "longest_move_of_an_atom_Å": {"HSE06": 0.08, "DD-r²SCAN": 0.09, "HISS": 0.1, "r²SCAN": 0.07}, "part_of_each_relaxation_energy_from_ions_beyond_the_cell_eV": 0.09, "states": [{"charge": 2, "net_spin_μB": 1, "structure_in_HSE06": "A 4-fold site of Si is empty, 2.21 Å from the B. A 4-fold site of C is empty, 2.15 Å from the B. The two empty sites are 1.89 Å apart.", "relaxation_energy_eV": {"HSE06": 0.3, "DD-r²SCAN": 0.33, "HISS": 0.41, "r²SCAN": 0.27}, "phonon_energy_meV": {"HSE06": 51, "DD-r²SCAN": 54, "HISS": 59, "r²SCAN": 49}, "Huang_Rhys_factor": {"HSE06": 4.9, "DD-r²SCAN": 5.2, "HISS": 6.2, "r²SCAN": 4.4}}, {"charge": 1, "net_spin_μB": 0, "structure_in_HSE06": "One B lies between the sites, with 3 C at 1.51 to 1.73 Å and 3 Si at 2.13 to 2.31 Å. A 4-fold site of Si is empty, 2.21 Å from the B. A 4-fold site of C is empty, 2.15 Å from the B. The two empty sites are 1.89 Å apart.", "relaxation_energy_eV": {"HSE06": 0.35, "DD-r²SCAN": 0.39, "HISS": 0.47, "r²SCAN": 0.29}, "phonon_energy_meV": {"HSE06": 55, "DD-r²SCAN": 57, "HISS": 61, "r²SCAN": 52}, "Huang_Rhys_factor": {"HSE06": 5.6, "DD-r²SCAN": 6.1, "HISS": 6.9, "r²SCAN": 4.6}}], "electron_capture": {"reaction": "B_C–v_Si(+2) + e⁻ → B_C–v_Si(+1)", "centre": "attractive", "energy_released_eV": {"HSE06": 1.82, "DD-r²SCAN": 2.0, "HISS": 1.96, "r²SCAN": 1.65}, "barrier_rests_on_an_extended_curve_in": "DD-r²SCAN and r²SCAN", "Marcus's_barrier_eV": {"HSE06": 1.7, "DD-r²SCAN": 1.85, "HISS": 1.33, "r²SCAN": 1.7}, "emitted_light_eV": {"HSE06": 1.46, "DD-r²SCAN": 1.6, "HISS": 1.5, "r²SCAN": 1.36}, "its_width_at_0_K_eV": {"HSE06": 0.38, "DD-r²SCAN": 0.4, "HISS": 0.43, "r²SCAN": 0.34}, "absorbed_light_that_frees_the_carrier_eV": {"HSE06": 2.12, "DD-r²SCAN": 2.32, "HISS": 2.38, "r²SCAN": 1.92}, "doubts_on_the_cross_section": "In HSE06 the capture releases over three times its relaxation energy, where one vibration gives far too little, and other routes usually take over. An attractive centre often captures much faster through its hydrogen-like states.", "direct_multiphonon_cross_section_at_300_K_cm²": {"HSE06": 3.1e-22, "DD-r²SCAN": 3.5e-23, "HISS": 1.2e-21, "r²SCAN": 4.5e-22}, "its_range_among_the_hybrids_in_decades": 1.5, "in_HSE06": {"coupling_eV_per_u½Å": 0.022, "coupling_taken_at": "B_C–v_Si(+1)", "Sommerfeld_factor_at_300_K": 19.0, "coefficient_at_300_K_cm³_per_s": 6e-15, "cross_section_cm²": {"150 K": 2.3e-22, "450 K": 8.2e-22}, "its_activation_energy_near_300_K_eV": 0.04}}, "hole_capture": {"reaction": "B_C–v_Si(+1) + h⁺ → B_C–v_Si(+2)", "centre": "repulsive", "energy_released_eV": {"HSE06": 1.32, "DD-r²SCAN": 1.51, "HISS": 1.72, "r²SCAN": 0.96}, "barrier_on_the_curves_eV": {"DD-r²SCAN": "not found, as too few points count", "HISS": "not found, as the level stops moving"}, "Marcus's_barrier_eV": {"HSE06": 0.76, "DD-r²SCAN": 0.91, "HISS": 0.93, "r²SCAN": 0.42}, "emitted_light_eV": {"HSE06": 1.02, "DD-r²SCAN": 1.18, "HISS": 1.31, "r²SCAN": 0.69}, "its_width_at_0_K_eV": {"HSE06": 0.32, "DD-r²SCAN": 0.32, "HISS": 0.31, "r²SCAN": 0.32}, "absorbed_light_that_frees_the_carrier_eV": {"HSE06": 1.68, "DD-r²SCAN": 1.9, "HISS": 2.18, "r²SCAN": 1.24}, "doubts_on_the_cross_section": "In HSE06 the capture releases over three times its relaxation energy, where one vibration gives far too little, and other routes usually take over.", "direct_multiphonon_cross_section_at_300_K_cm²": {"HSE06": 1.1e-23, "r²SCAN": 4.2e-21}, "in_HSE06": {"coupling_eV_per_u½Å": 0.015, "coupling_taken_at": "B_C–v_Si(+2)", "Sommerfeld_factor_at_300_K": 0.0028, "coefficient_at_300_K_cm³_per_s": 9.8e-17, "cross_section_cm²": {"150 K": 1.3e-24, "450 K": 4.4e-23}, "its_activation_energy_near_300_K_eV": 0.08}}, "agreement_between_methods": {"the_level_lies": {"in the gap's lower half": "HSE06, DD-r²SCAN, HISS and r²SCAN"}, "the_lower_barrier_on_the_curves_is": {"the hole's": "HSE06 and r²SCAN"}, "the_electron's_capture_is": {"inverted": "HSE06, DD-r²SCAN, HISS and r²SCAN"}, "the_hole's_capture_is": {"inverted": "HSE06, DD-r²SCAN, HISS and r²SCAN"}, "range_of_λ_among_the_hybrids_as_percent_of_its_mean": 30}, "atoms_in_HSE06": {"orbital_that_takes_the_carrier": "By Löwdin's projections at x = 0.5 and one k-point, which can make like atoms differ, it has 45% on C5 (mostly p) and 22% on C4 (mostly p), and 5% on the half of the atoms that is furthest from the defect.", "bonds_and_near_distances_that_change_most_Å_from_+2_to_+1": ["C5–B1 3.790 → 3.706", "C5–C1 3.357 → 3.290", "Si8–C5 1.825 → 1.778", "C5–Si10 1.835 → 1.789", "C4–Si7 1.815 → 1.783", "C5–Si9 1.832 → 1.807", "Si10–C7 1.871 → 1.894", "Si8–C6 1.880 → 1.903"], "columns": "atom | place at x = 0, in Å from the defect's middle | move to x = 1, in Å | moments at x = 0 and 1, in μB | Bader charges likewise", "nearest_atoms": ["B1 | 1.14 0.17 -0.63 | 0.00 0.01 0.00 | 0.00 0.00 | 1.61 1.62", "C1 | 1.10 1.59 -0.11 | 0.00 0.01 -0.01 | 0.01 0.00 | -2.73 -2.73", "C2 | 2.38 -0.89 -0.06 | -0.01 0.00 0.01 | 0.00 0.00 | -2.85 -2.85", "C3 | 0.97 -0.08 -2.33 | -0.01 0.00 0.00 | 0.00 0.00 | -2.84 -2.84", "Si1 | 0.92 -1.92 0.64 | -0.02 0.02 0.03 | 0.00 0.00 | 2.25 2.24", "Si2 | -0.63 -1.03 -1.91 | -0.02 0.02 0.01 | 0.00 0.00 | 2.35 2.32", "C4 | -2.17 1.72 0.01 | -0.01 0.01 -0.04 | 0.16 0.00 | -2.63 -2.73", "Si3 | -2.20 -1.92 0.66 | 0.02 0.02 0.00 | -0.01 0.00 | 2.40 2.38", "C5 | -0.58 0.81 2.69 | 0.03 -0.02 -0.08 | 0.49 0.00 | -2.34 -2.73", "Si4 | 2.64 0.89 0.71 | -0.01 0.00 0.01 | 0.00 0.00 | 2.88 2.88", "Si5 | 0.99 1.83 -1.98 | -0.01 0.00 0.00 | 0.00 0.00 | 2.89 2.89", "Si6 | 2.59 -1.03 -1.97 | -0.01 0.00 0.00 | 0.00 0.00 | 2.88 2.88", "Si7 | -2.10 1.70 -1.81 | -0.02 0.01 -0.01 | 0.02 0.00 | 2.87 2.88", "Si8 | -0.59 -0.95 3.15 | 0.01 0.05 0.00 | 0.05 0.00 | 2.88 2.88", "Si9 | -2.12 1.71 3.13 | 0.06 -0.04 -0.02 | 0.03 0.00 | 2.88 2.87", "C6 | -2.10 -1.86 2.51 | 0.01 0.00 0.01 | 0.00 0.00 | -2.83 -2.83", "Si10 | 0.96 1.70 3.15 | -0.04 -0.04 0.00 | 0.05 0.00 | 2.88 2.88", "C7 | 0.97 3.45 2.50 | 0.00 -0.01 0.01 | 0.00 0.00 | -2.84 -2.84"]}, "curves_in_HSE06": {"columns": "x | Q in u½Å | the cell's energy in eV above its own minimum, of B_C–v_Si(+2) | of B_C–v_Si(+1). Brackets mark a point that the curve leaves out, as one charge's electrons are changing their state there or before it, and a dash one that wasn't obtained.", "points": ["-3.26 | -2.83 | 2.590 | (4.066)", "-1.57 | -1.37 | 0.604 | 1.650", "-0.79 | -0.68 | 0.149 | 0.823", "0.00 | 0.00 | 0.000 | 0.263", "0.25 | 0.22 | 0.014 | 0.149", "0.50 | 0.43 | 0.056 | 0.067", "0.75 | 0.65 | 0.123 | 0.017", "1.00 | 0.87 | 0.213 | 0.000", "1.72 | 1.50 | 0.601 | 0.142", "2.48 | 2.16 | 1.248 | 0.602", "3.26 | 2.83 | (2.200) | 1.400", "4.07 | 3.54 | (3.538) | 2.598"]}, "host_crystal": {"primitive_cell_Å": ["3.0779 0.0000 0.0000", "-1.5390 2.6655 0.0000", "0.0000 0.0000 10.0772"], "supercell_matrix": [[0, 4, 0], [2, -1, -1], [-5, -2, 0]], "nearest_image_Å": 12.3, "means_over_directions_in_r²SCAN": {"optical_permittivity": 6.64, "static_permittivity": 10.0, "mean_longitudinal_optical_phonon_meV": 121}, "masses_of_one_band_and_valley_in_HSE06": {"electron": {"density_of_states": 0.35, "harmonic_mean": 0.34}, "hole": {"density_of_states": 1.6, "harmonic_mean": 0.68}}}, "notes_on_the_results": {"notes_with_values_in_HSE06_unless_they_name_another_method": ["In B_C–v_Si(+2), B has left its site.", "B_C–v_Si(+2) has a lower state in which a carrier is spread over the cell, which isn't counted.", "B_C–v_Si(+2) is never the lowest charge (a negative U), by at least 0.40 eV: +3 and 0 are equal at 0.26 eV from the valence band's edge, though their lowest states and its own aren't all on one kind of site.", "This B_C–v_Si(+1) lies 7.61 eV above the lowest that was found at that charge, which lies on the hexagonal site of C and the hexagonal site of Si and is no longer the defect as it's named. The level between the two charges' lowest states, which needs a change of site, is at -6.28 eV from the valence band's edge.", "In B_C–v_Si(+1), B has left its site.", "B_C–v_Si(+1) is never the lowest charge among the forms that keep its name (a negative U), by at least 1.46 eV: +3 and 0 are equal at 0.26 eV from the valence band's edge, though their lowest states and its own aren't all on one kind of site.", "The search for starts, in HSE06 or r²SCAN, met a state well under its own lowest B_C–v_Si(+1), at this charge or another, in which the host had rearranged further or another defect had formed. That state wasn't taken as a start.", "In DD-r²SCAN the carrier moves to other atoms on the way to the valence band, and the curves follow it. Its first orbital might give a lower barrier.", "In HISS the level stops moving along the line before it reaches the valence band. An excited state, which an extended curve may follow, or other motions could still take it there, so this doesn't show that holes are captured slowly.", "In HISS the carrier moves to other atoms on the way to the valence band, and the curves follow it. Its first orbital might still reach the band."]}, "run_times": ["HSE06 relaxation and search for lower electronic states in our DFT code, 4 runs (159 atoms): 21 to 39 s each on one H100.", "HSE06 in our DFT code: both charges' relaxations, the points of both curves, and the searches for lower electronic states (159 atoms): 200 s on one H100.", "HSE06 relaxation of the perfect supercell, and band edges in the primitive cell, in our DFT code (160 atoms): 12 s on one H200.", "HSE06 electron–phonon couplings with the band edges in our DFT code (159 atoms): 117 s on one H100.", "DD-r²SCAN in our DFT code: both charges' relaxations, the points of both curves, and the searches for lower electronic states (159 atoms): 208 s on one H100.", "DD-r²SCAN relaxation of the perfect supercell, and band edges in the primitive cell, in our DFT code (160 atoms): 15 s on one H100.", "HISS in our DFT code: both charges' relaxations, the points of both curves, and the searches for lower electronic states (159 atoms): 255 s on one H100.", "HISS relaxation of the perfect supercell, and band edges in the primitive cell, in our DFT code (160 atoms): 33 s on one H200.", "r²SCAN in our DFT code: both charges' relaxations, the points of both curves, and the searches for lower electronic states (159 atoms): 1,031 s on 32 vCPUs (AMD EPYC 9755).", "r²SCAN relaxation of the perfect supercell, and band edges in the primitive cell, in our DFT code (160 atoms): 17 s on 32 vCPUs (AMD EPYC)."]}